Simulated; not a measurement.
{"material": "amorphous SiO₂/largely crystalline HfO₂ with an oxide layer of 75% Ti and 25% Mg", "family": "dipole layers between amorphous silica and largely crystalline hafnia", "design": {"dopant": "Mg", "codopant": "Ti", "share": 75}, "added_cations_1e14_per_cm2": {"Mg": 1.81, "Ti": 5.44}, "method": "Learned potentials made this structure. NEP89 quenched the two films, and PET-MAD relaxed them, and then, with every mass set to 25 u, melted the middle of the stack at 5000 K, held it at 3200 K for 4.5 ps, cooled it to 1400 K in 9 ps and then to 100 K, and relaxed it. r²SCAN at 500 eV (PAW, Γ point, dipole correction) then relaxed it for up to 12 steps, towards 0.12 eV/Å. Atoms tagged 0 stayed where the potentials put them, and those tagged 2 moved as one body. The undoped stacks' and crystalline oxides' values were calculated beforehand in the DFT code, with the same PAW files. A threshold shift is the vacuum step of a blank, which is the same stack with a layer of HfO₂, less this stack's.", "check_against_measurements": "This method missed its check: for six elements, differences between mean shifts were 0.32 V off, where 0.25 was allowed and predicting no change gives 0.44. That supports a large change's direction, and not its size. The other quantities are unchecked. Measured with Ti alone, in other stacks: about +0.25 V for 1 nm of its oxide (Maeng et al., Applied Physics Letters 96, 082905, 2010).", "limits": "There is no silicon channel, gate metal or fixed charge, and the layer was put at the interface by hand. The potentials have no explicit long-range electrostatics. PET-MAD's energies favour large dipoles more than r²SCAN's do, so it probably exaggerates differences between layers. The slab's free faces can set its gap. The melt's height is fixed by an assumed volume for each oxide, which the added thickness mostly repeats.", "note": "This is one small glass. Its step scatters from glass to glass by 0.6 to 1.2 V, depending on the layer, so only the mean of many is a prediction. A state's shares are as the DFT code divides it among the atoms, and another division would give other shares.", "zero_of_the_shifts": "The blank only adds HfO₂ to HfO₂, which should shift nothing, yet its vacuum step lies 0.26 ± 0.05 V from that of the stack with no layer, for an unknown cause. So the zero of these shifts is unsure by about that much, and those from the blank were mostly more negative than the measured ones. This layer's mean shift is negative from the blank and positive from the stack with no layer, so the calculation doesn't show which way it moves a threshold.", "threshold_shift_of_all_cells_V": {"mean": -0.209, "standard_error": 0.064, "cells": 125, "mean_from_the_stack_with_no_layer": 0.057}, "r2SCAN": {"vacuum_step_hafnia_less_silica_eV": 0.311, "slab_gap_eV": 1.337, "highest_filled_state_shares": {"O": 0.95, "Si": 0.0, "Hf": 0.05, "Ti": 0.0, "Mg": 0.0}, "lowest_empty_state_shares": {"O": 0.19, "Si": 0.0, "Hf": 0.01, "Ti": 0.79, "Mg": 0.0}, "threshold_shift_V": -2.136, "largest_force_left_eV_per_angstrom": 0.073, "dopants": {"Mg": {"effective_coordination_number": 4.74, "oxygen_bond_angstrom": 2.07, "share_of_its_oxygens_on_Si": 0.2, "share_of_its_oxygens_on_Hf": 0.8}, "Ti": {"effective_coordination_number": 4.11, "oxygen_bond_angstrom": 1.861, "share_of_its_oxygens_on_Si": 0.39, "share_of_its_oxygens_on_Hf": 0.48}}, "Si_O_Si_bridges": 43, "oxygens_on_one_Si": 10, "O_O_bonds": 0}, "structure_from_the_learned_potentials": {"cell_angstrom": [10.5, 10.5, 29.0], "elements": "O Si O O O O O O Si Si O O O Si O O O Si O O Si O O O Si Si O Si Si Si Si O O O O O O Si Si O Si O Si O O O O O Si Si O O O Si O O O Si O O Si O Si O O Si Si O O O O O Hf O O O Hf O O O O O O O O O Hf O Hf O O O O O O O Hf O O O O O Hf O Hf O O O Hf O Hf Hf Hf O O O Hf O Hf Hf O O O Hf Hf O Hf O Hf O O Hf O O O Hf O Hf Hf Hf O Hf O O O O O Ti O Ti O Mg O O O Mg Ti O O Ti O O Ti Ti O O", "tags": "1100001100011111010100011011000110001000100101011100010010010101011010002121112222112222121221221112211112122222121211112112212221221111121221111111111111111111111111", "positions_angstrom": [[1.34, 6.358, 11.352], [0.741, 1.21, 9.468], [7.84, 9.416, 5.877], [8.157, 5.403, 7.666], [1.144, 0.239, 6.123], [3.814, 4.537, 5.864], [7.006, 9.093, 10.702], [6.776, 0.992, 9.893], [5.002, 1.686, 6.399], [2.759, 5.348, 6.826], [5.724, 2.92, 5.653], [4.929, 1.593, 12.304], [4.648, 10.137, 10.413], [4.464, 0.07, 11.984], [5.072, 3.249, 14.86], [7.696, 8.503, 13.405], [7.448, 3.324, 9.174], [0.354, 7.57, 11.546], [1.737, 1.59, 8.245], [2.981, 10.47, 12.605], [8.158, 5.497, 6.038], [0.932, 2.723, 5.925], [3.029, 6.828, 6.245], [9.268, 4.826, 10.127], [9.266, 1.22, 13.073], [9.995, 9.21, 8.929], [10.094, 8.43, 10.367], [9.034, 7.74, 13.884], [6.322, 9.556, 6.443], [4.019, 7.942, 6.861], [8.679, 4.283, 8.716], [5.446, 5.804, 10.18], [1.304, 6.797, 15.788], [1.177, 5.092, 6.725], [6.14, 9.698, 8.06], [0.122, 8.522, 5.88], [0.281, 0.661, 12.756], [4.744, 5.787, 8.723], [5.435, 4.437, 6.107], [9.903, 0.354, 8.978], [5.22, 5.832, 11.782], [5.652, 0.36, 5.782], [0.051, 3.935, 6.503], [6.182, 6.552, 12.862], [9.838, 3.474, 7.898], [4.996, 3.009, 10.139], [8.956, 8.503, 7.916], [1.527, 0.182, 10.482], [1.456, 10.311, 12.04], [6.19, 2.359, 9.26], [4.578, 7.365, 8.297], [5.369, 8.294, 6.029], [9.338, 4.465, 5.549], [7.15, 9.507, 12.285], [8.583, 6.984, 5.638], [2.973, 9.179, 6.77], [0.38, 2.505, 10.341], [1.333, 9.26, 6.727], [5.412, 1.902, 7.944], [3.752, 6.266, 12.156], [9.041, 8.372, 6.294], [5.547, 9.609, 12.817], [1.845, 1.586, 6.626], [8.626, 6.616, 14.96], [5.596, 4.886, 7.67], [4.56, 3.039, 11.682], [6.127, 10.03, 9.656], [3.397, 1.702, 6.216], [1.203, 8.734, 12.442], [3.217, 5.222, 8.409], [0.969, 8.95, 8.284], [6.674, 5.241, 5.409], [6.355, 7.756, 23.165], [4.91, 2.53, 17.811], [10.311, 6.017, 23.538], [2.36, 1.076, 18.425], [8.57, 0.843, 18.776], [2.649, 4.324, 17.468], [2.253, 9.513, 23.586], [5.058, 9.505, 23.535], [2.571, 4.258, 21.761], [10.352, 4.269, 21.575], [4.899, 5.744, 17.654], [8.938, 2.5, 19.904], [2.253, 6.008, 23.579], [7.827, 0.759, 21.774], [6.353, 0.756, 23.161], [7.499, 9.51, 23.591], [9.854, 5.993, 16.379], [10.358, 0.76, 21.578], [9.839, 7.476, 17.568], [10.303, 2.521, 23.529], [2.577, 0.758, 21.77], [8.982, 9.593, 19.829], [5.108, 7.75, 21.576], [7.83, 7.763, 21.78], [1.589, 2.508, 17.233], [1.478, 9.595, 16.128], [8.306, 10.056, 17.084], [5.101, 4.255, 21.569], [2.247, 2.512, 23.58], [10.251, 1.408, 17.235], [4.651, 0.895, 19.252], [6.582, 0.43, 18.795], [4.538, 4.27, 19.14], [10.36, 7.774, 21.586], [4.445, 10.395, 17.353], [7.824, 4.264, 21.768], [3.691, 6.007, 22.052], [7.494, 2.51, 23.58], [8.942, 6.013, 22.064], [1.104, 4.262, 23.158], [3.291, 5.868, 16.308], [5.106, 0.752, 21.574], [3.889, 9.464, 19.713], [5.056, 6.001, 23.53], [4.641, 7.59, 19.123], [6.303, 8.076, 18.171], [9.967, 7.915, 19.491], [4.63, 1.692, 16.094], [5.052, 2.508, 23.527], [8.964, 2.646, 12.392], [2.63, 1.856, 15.784], [1.109, 7.763, 23.168], [1.104, 0.762, 23.163], [3.786, 5.969, 19.945], [3.693, 9.509, 22.057], [7.499, 6.006, 23.589], [8.937, 2.513, 22.055], [6.432, 4.501, 19.378], [10.309, 9.521, 23.549], [3.688, 2.509, 22.05], [9.215, 1.262, 14.706], [8.226, 5.248, 17.303], [3.847, 2.565, 20.001], [8.875, 2.822, 16.039], [10.493, 3.966, 16.447], [6.349, 4.257, 23.157], [2.439, 9.579, 17.975], [8.946, 9.513, 22.069], [2.578, 7.761, 21.773], [8.271, 4.292, 19.166], [1.189, 8.767, 19.175], [9.099, 6.027, 19.88], [3.308, 7.708, 17.566], [10.119, 8.73, 14.609], [5.576, 4.227, 12.314], [6.1, 4.5, 14.252], [6.249, 0.58, 15.711], [10.064, 3.72, 11.402], [5.297, 5.978, 15.204], [9.943, 10.272, 15.966], [2.739, 5.17, 14.423], [9.686, 7.087, 12.574], [6.131, 8.363, 15.622], [6.605, 6.509, 16.919], [2.282, 5.114, 12.671], [3.455, 8.02, 14.611], [3.09, 3.576, 11.936], [6.48, 9.806, 17.003], [7.9, 2.597, 17.664], [0.576, 4.323, 12.715], [1.591, 8.321, 14.87], [5.261, 7.69, 14.268], [8.104, 0.279, 12.44], [7.68, 3.928, 14.813]]}, "structure_after_r2SCAN": {"cell_angstrom": [10.5, 10.5, 29.0], "elements": "O Si O O O O O O Si Si O O O Si O O O Si O O Si O O O Si Si O Si Si Si Si O O O O O O Si Si O Si O Si O O O O O Si Si O O O Si O O O Si O O Si O Si O O Si Si O O O O O Hf O O O Hf O O O O O O O O O Hf O Hf O O O O O O O Hf O O O O O Hf O Hf O O O Hf O Hf Hf Hf O O O Hf O Hf Hf O O O Hf Hf O Hf O Hf O O Hf O O O Hf O Hf Hf Hf O Hf O O O O O Ti O Ti O Mg O O O Mg Ti O O Ti O O Ti Ti O O", "tags": "1100001100011111010100011011000110001000100101011100010010010101011010002121112222112222121221221112211112122222121211112112212221221111121221111111111111111111111111", "positions_angstrom": [[1.268, 6.374, 11.256], [0.733, 1.212, 9.464], [7.84, 9.416, 5.877], [8.157, 5.403, 7.666], [1.144, 0.239, 6.123], [3.814, 4.537, 5.864], [6.86, 9.05, 10.636], [6.723, 0.994, 9.903], [5.002, 1.686, 6.399], [2.759, 5.348, 6.826], [5.724, 2.92, 5.653], [4.804, 1.614, 12.253], [4.536, 10.198, 10.343], [4.342, 0.099, 11.926], [4.794, 3.361, 14.745], [7.522, 8.442, 13.251], [7.448, 3.324, 9.174], [0.273, 7.561, 11.502], [1.737, 1.59, 8.245], [2.876, 10.476, 12.591], [8.158, 5.497, 6.038], [0.932, 2.723, 5.925], [3.029, 6.828, 6.245], [9.257, 4.857, 10.106], [9.124, 1.183, 12.971], [9.995, 9.21, 8.929], [10.032, 8.453, 10.354], [8.846, 7.692, 13.731], [6.322, 9.556, 6.443], [4.019, 7.942, 6.861], [8.679, 4.283, 8.716], [5.452, 5.807, 10.168], [0.944, 6.845, 15.687], [1.177, 5.092, 6.725], [6.14, 9.698, 8.06], [0.122, 8.522, 5.88], [0.154, 0.646, 12.679], [4.744, 5.787, 8.723], [5.435, 4.437, 6.107], [9.903, 0.354, 8.978], [5.14, 5.827, 11.753], [5.652, 0.36, 5.782], [0.051, 3.935, 6.503], [6.037, 6.505, 12.906], [9.838, 3.474, 7.898], [4.96, 3.035, 10.098], [8.956, 8.503, 7.916], [1.499, 0.161, 10.463], [1.358, 10.306, 12.021], [6.175, 2.372, 9.265], [4.578, 7.365, 8.297], [5.369, 8.294, 6.029], [9.338, 4.465, 5.549], [6.994, 9.495, 12.204], [8.583, 6.984, 5.638], [2.973, 9.179, 6.77], [0.378, 2.514, 10.317], [1.333, 9.26, 6.727], [5.412, 1.902, 7.944], [3.674, 6.308, 12.067], [9.041, 8.372, 6.294], [5.403, 9.619, 12.73], [1.845, 1.586, 6.626], [8.419, 6.519, 14.723], [5.596, 4.886, 7.67], [4.464, 3.058, 11.627], [6.036, 10.053, 9.634], [3.397, 1.702, 6.216], [1.09, 8.727, 12.43], [3.217, 5.222, 8.409], [0.969, 8.95, 8.284], [6.674, 5.241, 5.409], [5.665, 7.91, 22.937], [4.392, 2.662, 17.626], [9.621, 6.172, 23.31], [1.956, 1.166, 18.247], [8.027, 0.971, 18.638], [2.266, 4.491, 17.357], [1.563, 9.668, 23.357], [4.368, 9.659, 23.306], [1.882, 4.412, 21.533], [9.662, 4.423, 21.347], [4.483, 5.972, 17.602], [8.344, 2.644, 19.717], [1.564, 6.162, 23.351], [7.138, 0.913, 21.546], [5.664, 0.911, 22.933], [6.81, 9.664, 23.363], [9.463, 6.053, 16.293], [9.669, 0.914, 21.35], [9.324, 7.658, 17.328], [9.614, 2.675, 23.301], [1.888, 0.913, 21.542], [8.325, 9.694, 19.639], [4.419, 7.904, 21.348], [7.14, 7.917, 21.552], [1.206, 2.641, 17.12], [1.126, 9.695, 15.945], [7.844, 10.239, 16.936], [4.411, 4.409, 21.34], [1.558, 2.667, 23.352], [9.896, 1.485, 17.101], [4.09, 1.061, 19.061], [6.054, 0.609, 18.611], [3.967, 4.419, 19.01], [9.67, 7.929, 21.357], [3.992, 10.524, 17.154], [7.134, 4.419, 21.54], [3.002, 6.162, 21.824], [6.805, 2.664, 23.352], [8.252, 6.167, 21.836], [0.414, 4.416, 22.93], [2.948, 6.038, 16.229], [4.417, 0.906, 21.345], [3.328, 9.599, 19.523], [4.367, 6.155, 23.302], [4.164, 7.734, 19.036], [5.808, 8.279, 18.065], [9.344, 8.068, 19.278], [4.182, 1.807, 15.916], [4.363, 2.662, 23.299], [8.862, 2.615, 12.285], [2.189, 2.049, 15.609], [0.42, 7.917, 22.94], [0.415, 0.916, 22.935], [3.169, 6.13, 19.74], [3.004, 9.663, 21.829], [6.81, 6.16, 23.361], [8.248, 2.668, 21.827], [5.892, 4.511, 19.156], [9.62, 9.675, 23.321], [2.998, 2.663, 21.822], [8.993, 1.222, 14.581], [7.752, 5.408, 17.123], [3.212, 2.72, 19.777], [8.604, 2.786, 15.902], [10.108, 4.049, 16.403], [5.66, 4.412, 22.928], [1.947, 9.667, 17.853], [8.256, 9.668, 21.841], [1.888, 7.915, 21.545], [7.731, 4.416, 18.95], [0.552, 8.977, 18.953], [8.443, 6.209, 19.655], [2.819, 7.838, 17.45], [9.835, 8.742, 14.476], [5.463, 4.231, 12.27], [5.902, 4.582, 14.221], [5.786, 0.677, 15.509], [9.997, 3.704, 11.372], [5.032, 6.045, 15.188], [9.563, 10.246, 15.907], [2.527, 5.283, 14.302], [9.584, 7.047, 12.465], [5.852, 8.454, 15.484], [6.196, 6.7, 16.89], [2.175, 5.148, 12.572], [3.168, 8.007, 14.578], [2.99, 3.599, 11.833], [5.995, 9.968, 16.854], [7.481, 2.703, 17.426], [0.486, 4.321, 12.675], [1.283, 8.361, 14.775], [4.973, 7.672, 14.208], [7.985, 0.239, 12.315], [7.468, 3.902, 14.629]]}, "run_times": ["melt and quench of 2 cells with the learned potential PET-MAD, 64 runs (166 atoms): 2,293 to 5,733 s each on 4 vCPUs (AMD EPYC, Intel Xeon).", "r²SCAN relaxation, 127 runs (166 atoms): 90 to 1,188 s each on 16 vCPUs (AMD EPYC, Intel Xeon).", "HSE06 single point, 4 runs (166 atoms): 429 to 590 s each on 16 vCPUs (AMD EPYC)."]}